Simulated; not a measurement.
{"formula": "NbO2", "space_group": "P2_1/c", "property": "band gap", "method": {"name": "HSE06, without phonons or spin–orbit coupling", "program": "dft", "known_error": "In our one test on a magnet of a 4d or 5d metal HSE06's gap was about 2 eV wider than the measured one, and in 44 magnetic insulators of 3d metals it missed by 0.7 eV on average."}, "notes": ["HSE06's band edges were sought on its k-mesh, at points where the ground state's bands lie at or near their edges, and where its own levels pointed to a narrower gap. So a place that symmetry doesn't fix is usually taken from those bands, and is only rough.", "An atomic sphere holds only a third to three quarters of a 4d or 5d ion's spin.", "Coordinates of k are in the reciprocal axes of the conventional cell.", "The remaining notes are on the crystal's structure and ground state.", "Without a U, r²SCAN can turn an insulating oxide or halide with moments into a metal.", "r²SCAN can give a metal moments that are too large, or that the real one lacks, and can choose the wrong order."], "caution": "Some of these results are doubtful; see the notes after them.", "values": {"band_gap_eV": 0.76, "gap_type": "direct", "valence_top_at": "near k = (0.01, 0, −0.27)", "conduction_bottom_at": "near k = (0.01, 0, −0.27)", "least_direct_gap_eV": 0.76, "sizes_of_the_largest_moments_within_atomic_spheres_μB": {"Nb": 0.4}}, "measured": ["Measured on NbO2 (I41/a): band gap 0.88 eV."], "structure": {"cell": {"a": 5.025, "b": 4.988, "c": 5.328, "beta": 102.84}, "sites": [["Nb", "4e", 0.2156, 0.0543, 0.2933], ["O", "4e", 0.0677, 0.7477, 0.0201], ["O", "4e", 0.4397, 0.1816, 0.6401]], "relaxed_in": "r²SCAN", "starting_structure": "a calculated one from the Alexandria database"}, "ground_state": {"method": "r²SCAN", "program": "dft", "energy_above_hull_meV_per_atom": 53, "band_gap_eV": 0.0, "magnetic_order": "antiferromagnetic"}, "notes_on_the_results": {"notes": ["The conduction bands are as low at the zone-boundary point k = (0, 0, 0.5), to within 0.01 eV.", "HSE06 can hold up moments and open a false gap in a compound of a 4d or 5d metal that is really a metal, as many ruthenates and molybdates are.", "The structure was relaxed as a metal's, since r²SCAN leaves it no gap.", "The remaining notes are on the crystal's structure and ground state.", "The crystal lies 53 meV per atom above another structure of this formula, one from the Materials Project in space group I4_1/a."]}, "run_times": {"this_property": ["HSE06 single point with band energies, 3 runs (12 atoms, 126 k-points, spin-polarised): from 84 s (bands at 13 k-points) to 94 s (bands at 11 k-points) on 16 vCPUs (AMD EPYC), summing to 4.5 min.", "PBEsol+U single point, 2 runs (12 atoms, 3×3×3 k-mesh, spin-polarised): 6 to 10 s each on 4 vCPUs (AMD EPYC).", "PBEsol+U search for the lowest filling of the orbitals (12 atoms, 3×3×3 k-mesh, spin-polarised, light settings): 40 s on 4 vCPUs (AMD EPYC).", "HSE06 single point with band energies (12 atoms, 126 k-points, bands at 13 k-points, spin-polarised): 5.7 min on 16 vCPUs (AMD EPYC).", "Together these used 2.8 vCPU-hours."]}}